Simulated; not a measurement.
{"formula": "Li2CeN2", "space_group": "P-3m1", "property": "spin–orbit splittings at the band edges", "method": {"name": "r²SCAN with spin–orbit coupling", "program": "dft", "known_error": "In our tests on 11 semiconductors with no atom heavier than tellurium, r²SCAN's split-off energies were typically 5% under the measured ones (in Carrier and Wei, arXiv:cond-mat/0403409), while its gaps are usually too narrow, and its spin splittings have had only one test against measurement (Sakano et al., arXiv:1205.3005)."}, "notes": ["The bands, and so the gap, were made self-consistent with spin–orbit coupling, with no atom moved.", "The crystal has an inversion, which with time reversal keeps every level twofold, so no band's spins are split.", "The remaining notes are on the crystal's structure and ground state.", "The gap in r²SCAN is typically 20 to 30% too narrow, by our tests."], "structure": {"cell": {"a": 3.575, "c": 5.44}, "sites": [["Li", "2d", "1/3", "2/3", 0.396], ["Ce", "1a", 0, 0, 0], ["N", "2d", "1/3", "2/3", 0.7726]], "relaxed_in": "r²SCAN", "starting_structure": "a calculated one from the Materials Project"}, "values": {"r²SCAN_gap_without_the_coupling_eV": 1.44, "r²SCAN_gap_with_the_coupling_eV": 1.4, "valence_top_at": "K", "conduction_bottom_at": "A", "valence_spin_splitting_meV": 0, "valence_spin_splitting_coefficient_α_eV_Å": 0, "conduction_spin_splitting_meV": 0, "conduction_spin_splitting_coefficient_α_eV_Å": 0}, "ground_state": {"method": "r²SCAN", "program": "dft", "energy_above_hull_meV_per_atom": 0, "magnetic_order": "none"}, "notes_on_the_results": {"notes": ["Without the coupling, neither edge is a threefold level that lies clear of the other bands, so no split-off energy is given."]}, "run_times": {"this_property": ["r²SCAN+SOC single point with band energies (5 atoms, 240 k-points, with a search for the band edges over many further k-points): 9 s on 16 vCPUs (AMD EPYC)."]}}